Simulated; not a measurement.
{"formula": "La4Si2O7Se3", "space_group": "I4_1/amd", "property": "point defect", "of": {"defect": "Al on Si's site"}, "method": {"name": "HSE06 supercell at one k-point, with the atoms held where r²SCAN left them after a search in PBEsol, and corrected for its size", "program": "VASP 6.6.1, with our DFT code for the band gap and the permittivities, and pydefect 0.10.1 for the correction"}, "notes": ["Charges from +1 to −1 were calculated, in a supercell of 64 atoms whose images lie 11.4 Å apart. There, at one mean-value k-point, away from Γ, VASP relaxed nine defect structures with PBEsol, and then, with r²SCAN, the best at each charge that the defect held. A relaxation stops, often at its first step in the second functional, once it is predicted to gain under 4 meV more in the first or 8 meV in the second, and that gain is counted. One that runs out of steps may have up to 50 meV left. The size correction (after Kumagai and Oba) uses a static permittivity of 17.6 to 18.1 by axis.", "Only the nearest neighbours are listed, so longer bonds may be left out.", "The remaining notes are on the crystal's structure and ground state.", "The gap in r²SCAN is typically 20 to 30% too narrow, by our tests."], "caution": "Some of these results are doubtful; see the notes after them.", "values": {"host_band_gap_eV": 3.33, "stable_charges": null, "transition_levels": [{"charges": "0/-1", "above_valence_band_eV": null, "below_conduction_band_eV": null}]}, "structure": {"origin_choice": 2, "cell": {"a": 12.307, "c": 14.75}, "sites": [["La", "16g", 0.1719, 0.4219, 0.875], ["La", "16h", 0, 0.0094, 0.3343], ["Si", "16h", 0, 0.1266, 0.0944], ["O", "8e", 0, 0.25, 0.1376], ["O", "16h", 0, 0.0274, 0.1698], ["O", "32i", 0.1155, 0.1098, 0.0421], ["Se", "4a", 0, 0.75, 0.125], ["Se", "4b", 0, 0.25, 0.375], ["Se", "16f", 0.3529, 0, 0]], "relaxed_in": "r²SCAN", "starting_structure": "a calculated one from the Materials Project"}, "ground_state": {"method": "r²SCAN", "program": "our DFT code", "energy_above_hull_meV_per_atom": 0, "magnetic_order": "none"}, "notes_on_the_results": {"notes": ["VASP then ran HSE06 on two of the defect's structures and on the perfect cell, with the atoms held. Those are the states that were stable in r²SCAN or might become so, and the hybrid hasn't tested any other charge. The valence-band top is the perfect cell's highest level, moved by r²SCAN's step from its k-point to the true top, and the gap of 3.3 eV is HSE06's by our DFT code.", "The study in r²SCAN has these doubts. A hole traps itself beside it by 0.64 eV, and in the perfect crystal by 0.52 eV, so the defect hardly binds it, and the energy and levels at a charge of 0 aren't counted. The hybrid ran only on its structures, so a level beside a charge of 0 isn't settled here either.", "As the Fermi level rises through the gap, the defect's charge seems to go from 0 to −1. (0/−1) isn't settled: at a charge of 0, the study in r²SCAN, with self-interaction taken out, traps its hole, and the hybrid binds it less than that study does, and by under 0.6 eV if at all, on a structure from that study. It isn't known whether the defect can turn positive.", "Counting from the valence-band top, the study from r²SCAN's energies, in the same gap, has (0/−1) at 0.64 eV. That study's energy at a charge of 0 isn't plain r²SCAN's, whose self-interaction tends to spread a carrier. The trapped hole's energy is taken from its orbital, as calculated in the same structure without that carrier. Not all of that study's levels are settled.", "At a charge of −1, it has 4 O at 1.75 to 1.79 Å, where Si had 4 O at 1.64 Å.", "With self-interaction taken out, the study in r²SCAN traps a hole 0.64 eV from the valence-band top, at a charge of 0. Methods can differ by half an eV or more on such a carrier, even on one structure.", "Much of the conduction-band bottom lies on La, whose 4f levels r²SCAN misplaces, so the defect's levels are less sure than usual.", "These further numbers aren't settled. A state at a charge of 0 isn't counted, since a carrier is bound less than in r²SCAN with its self-interaction taken out. If it is counted, then by HSE06's own states, at 0 and −1, (0/−1) lies 0.15 eV above the valence-band top.", "No starting structure put a second hole into the first one's distortion, so a state with two may lie lower than any here, which would deepen its level or add one.", "HSE06 often makes so wide a gap too narrow, by a few tenths of an eV or, in the widest, by over 2 eV, so levels may lie further from one edge or both than is given, and one just inside the true gap may be missed."], "on_the_method": {"known_error": "Only two deep acceptors' levels were checked, which were 0.06 and 0.13 eV deeper than measured."}}, "run_times": {"this_property": ["Our DFT code, r²SCAN single point (64 atoms, 2×2×2 k-mesh): 23 s on 4 vCPUs (AMD EPYC).", "Our DFT code, HSE06 single point with band energies (64 atoms, 2×2×2 k-mesh, bands at 1 k-point): 14 min on 32 vCPUs (AMD EPYC).", "Our DFT code, r²SCAN single point with band energies (64 atoms, 16 k-points, bands at 4 k-points): 23 s on 16 vCPUs (AMD EPYC).", "Our DFT code, r²SCAN DFPT Γ-point phonons, permittivity and Born charges with their ground state (64 atoms, 16 k-points, further k-points of its own for the field's response): 5.2 min on 16 vCPUs (AMD EPYC).", "pydefect, finite-size charge corrections, 18 runs: 1 to 3 s each on 4 vCPUs, summing to 46 s.", "Its runs, timed or not, include those on the perfect crystal, and the semilocal search for the defect's structures."]}}